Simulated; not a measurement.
{"formula": "Tb2Ni2Zn", "space_group": "Immm", "property": "surface energy and work function", "of": {"face": "(1 0 1)", "termination": "half a plane of Zn, with Tb at 0.76 Å beneath it as cut"}, "method": {"name": "r²SCAN on a slab", "program": "our DFT code", "known_error": "In our r²SCAN tests, work functions were 0.2 eV too low on average and up to 0.7 (37 faces of 16 crystals), and five elements' mean surface energies within 21% of measurement; compounds' are untested."}, "notes": ["The slab has no spin, so any moment that Ni would take up at the face is left out.", "The surface stress is rough: in our test on one face of a metal, it went from 0.8 to 1.9 N/m with the mesh and the thickness.", "The cut leaves half of one plane on each side, and a face that ends in a whole plane can have very different values.", "The slab is bare and stoichiometric. A learned potential (PET-OMat) chose its cut and starting positions, from which r²SCAN relaxed it. A reconstruction may have been missed, and no other thickness was tried.", "The remaining notes are on the crystal's structure and ground state.", "Tb is calculated as trivalent, with its 4f electrons held in the core, so their moment and levels are left out. Its PAW file is pslibrary's, regenerated with an added f projector that was set by agreement with VASP."], "caution": "The crystal's structure or ground state is in some doubt; see the notes after the results.", "values": {"surface_energy_J_per_m2": 1.44, "work_function_eV": 2.98, "tensile_surface_stress_averaged_over_directions_N_per_m": 1.6, "outer_atoms_move_out_from_slab_middle_A": {"Zn": -0.27}}, "structure": {"cell": {"a": 4.225, "b": 5.325, "c": 8.07}, "sites": [["Tb", "4i", 0, 0, 0.298], ["Ni", "4g", 0, 0.2677, 0], ["Zn", "2b", 0, 0.5, 0.5]], "relaxed_in": "r²SCAN", "starting_structure": "a calculated one from the Materials Project", "slab": {"atoms": 40, "thickness_A": 15.0, "surface_cell": {"a": 5.28, "b": 9.19, "gamma": 90.6}}}, "ground_state": {"method": "r²SCAN", "program": "our DFT code", "energy_above_hull_meV_per_atom": 0, "magnetic_order_without_4f_moments": "none"}, "notes_on_the_results": {"notes": ["The cut breaks 16.5 Tb–Ni (2.94 Å), 16.5 Tb–Zn (3.12 to 3.20 Å), 12.4 Tb–Tb (3.26 to 3.49 Å) and 8.2 Ni–Zn (2.55 Å) bonds per nm², for the two new faces together.", "Another cut of this face gives 1.45 J/m², as the mean of its two sides.", "The remaining notes are on the crystal's structure and ground state.", "Learned potentials relaxed some other structures of this formula and put them higher, and DFT didn't calculate them, so one may still be lower."]}, "run_times": {"this_property": ["The learned potential PET-OMat, first guess at the structure, which DFT may not use (5 atoms): 8 s on 4 vCPUs (Intel Xeon).", "The learned potential PET-OMat, screening and relaxations of candidate slabs, 4 runs (at most 112 atoms): from 29 s (1 face) to 1.7 min (12 faces) on 16 vCPUs, summing to 3.1 min.", "Our DFT code, r²SCAN relaxation in a fixed cell, 2 runs (20 atoms, cell with vacuum, 4 steps): 55 s (81 k-points) and 1.8 min (63 k-points) on 4 vCPUs.", "Our DFT code, r²SCAN relaxation in a fixed cell, 3 runs (cell with vacuum): from 53 s (40 atoms, 35 k-points, 4 steps) to 97 s (40 atoms, 28 k-points, 5 steps) on 16 vCPUs, summing to 3.4 min.", "Our DFT code, r²SCAN single point, 5 runs: from 58 s (5 atoms, 2,431 k-points) to 3.5 min (20 atoms, 169 k-points, cell with vacuum) on 4 vCPUs (Intel Xeon), summing to 11 min.", "Our DFT code, r²SCAN single point, 5 runs: from 57 s (20 atoms, 121 k-points, cell with vacuum) to 2.5 min (40 atoms, 66 k-points, cell with vacuum) on 16 vCPUs (Intel Xeon), summing to 7.3 min.", "Together these used 4.6 vCPU-hours.", "These runs were for 5 cuts of its faces together."]}}